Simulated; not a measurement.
{"formula": "TiO2", "space_group": "P4_2/mnm", "property": "a dopant's or impurity's charge states, levels and formation energy", "of": {"defect": "Be on Ti's site"}, "series": ["Guests on Ti's site in TiO2 (P4_2/mnm)", "Be on Ti's site in different crystals"], "results": {"r²SCAN": {"method": {"name": "r²SCAN supercell at one k-point, searched from several starting structures in PBEsol, corrected for its size, and set against HSE06's band edges, with the energies of the states that are stable or nearly so from a larger supercell of 192 atoms", "program": "VASP 6.6.1 for the supercells and the alignment of the band edges, and our DFT code for the host's permittivities, gap in HSE06 and competing phases, with our own scripts for the search, the relaxations and the size correction", "known_error": "As it's run here, against 16 measured levels of s and p elements on a site (12 in Si or Ge), this method was 0.09 eV off on average, or 7% of the gap (34% at worst), where guessing mid-gap is 31% off. That passed our mark. It gave no value for 2 more. The tests of the method as it's run here weren't blind: the calculation, and our rules for which values count, were refined after results on those cases had been seen, though nothing was fitted to them. Formation energies were checked only for 8 interstitial 3d metals in Si, and were 0.43 eV (16%) from measured ones on average, and mostly too low.", "formation_energies": "They are VASP's, all raised by 0.02 eV, which is our DFT code's difference from it on single points at a charge of −2, each with its own elements. That is because VASP's PAW files here are lighter."}, "values": {"host_band_gap_in_HSE06_eV": 3.38, "stable_charges": [2, -2], "transition_levels": [{"charges": "+2/-2", "above_valence_band_eV": 0.85, "below_conduction_band_eV": 2.53}], "formation_energy_with_fermi_level_at_valence_band_top_eV": {"+2": 1.83, "+1": 2.84, "-2": 5.22}, "formation_energy_with_fermi_level_in_mid_gap_eV": 1.84, "growth_for_these_energies": {"favours_the_defect": "most", "chemical_potentials_from_elements_at_0_K_eV": {"Be": -4.85, "Ti": -7.76}, "in_equilibrium_with": ["O₂ gas at 1000 K and 1 bar", "solid BeO from the Materials Project"]}, "further_charges_may_be_stable": true}, "bader_charges": {"method": "Bader's partition of r²SCAN's density in our DFT code, on VASP's structures and spins, in units of e. They are usually much smaller than formal charges.", "by_the_cell's_charge": {"+2": {"guest": 1.77, "atom_that_it_replaces": 2.38, "nearest_neighbours": [{"element": "O", "count": 4, "mean_charge": -1.03, "in_the_perfect_crystal": -1.19}]}, "−2": {"guest": 1.77, "atom_that_it_replaces": 2.38, "nearest_neighbours": [{"element": "O", "count": 3, "mean_charge": -1.36, "in_the_perfect_crystal": -1.19}]}}}, "second_code": {"method": "Our DFT code repeated the stable states in r²SCAN as single points on VASP's structures and spins, with its own PAW files and its own energies of the elements. It then searched each for a lower electronic state, with the spin free and the atoms held. The structures, the band edges, any change in a larger supercell and any hydrogen-like estimate are taken from the first calculation, so those aren't checked.", "levels_above_valence_band": {"(+2/−2)": {"VASP_eV": 0.85, "dft_eV": 0.87, "difference_as_percent_of_the_gap": 0.7}}, "formation_energy_from_the_elements_in_mid_gap": {"VASP_eV": 4.73, "dft_eV": 4.75, "difference_as_percent": 0.4}, "search_by_charge": {"+2": "It found no state more than 0.05 eV lower.", "−2": "It found no state more than 0.05 eV lower."}}}, "HSE06": {"method": {"name": "HSE06 supercell at one k-point, with the atoms relaxed from where r²SCAN left them after a search in PBEsol, and corrected for its size, with r²SCAN's changes of energy in a larger supercell of 192 atoms", "program": "Our DFT code, after the semilocal runs in VASP 6.6.1, with our own scripts for the search, the relaxations and the size correction", "known_error": "As it's run here, against 18 measured levels of s and p elements on a site (13 in Si or Ge), this method was 0.08 eV off on average, or 9% of the gap (36% at worst), and mostly too high, where guessing mid-gap is 32% off. That passed our mark. The tests of the method as it's run here weren't blind: the calculation, and our rules for which values count, were refined after results on those cases had been seen, though nothing was fitted to them."}, "values": {"host_band_gap_eV": 3.42, "stable_charges": [2, -2], "further_charges_may_be_stable": true, "transition_levels": [{"charges": "+2/-2", "above_valence_band_eV": 1.05, "below_conduction_band_eV": 2.37}]}}, "DD-RSH-CAM": {"method": {"name": "DD-RSH-CAM supercell at one k-point, with the atoms relaxed from where r²SCAN left them after a search in PBEsol, and corrected for its size, with r²SCAN's changes of energy in a larger supercell of 192 atoms", "program": "Our DFT code, after the semilocal runs in VASP 6.6.1, with our own scripts for the search, the relaxations and the size correction", "known_error": "As it's run here, against 16 measured levels of s and p elements on a site (13 in Si or Ge), this method was 0.10 eV off on average, or 10% of the gap (42% at worst), and mostly too high, where guessing mid-gap is 31% off. That passed our mark. It gave no value for 2 more. The tests of the method as it's run here weren't blind: the calculation, and our rules for which values count, were refined after results on those cases had been seen, though nothing was fitted to them."}, "values": {"host_band_gap_eV": 4.12, "stable_charges": [2, 1, -2], "transition_levels": [{"charges": "+2/+1", "above_valence_band_eV": 1.36, "below_conduction_band_eV": 2.76}, {"charges": "+1/-2", "above_valence_band_eV": 1.42, "below_conduction_band_eV": 2.69}], "further_charges_may_be_stable": true}}}, "formation_energy_from_the_elements_in_mid_gap": {"about": "The guest comes from its element at 0 K, and any atom that it replaces returns to its own, so no compound limits their chemical potentials. The Fermi level is in the middle of HSE06's gap, and each method has its own lowest charge there. The elements have r²SCAN's structures and magnetic orders in each method, but for weak moments and moves worth under 0.05 eV, and any change that r²SCAN found in a larger supercell is added in each. Unless it's noted otherwise, the r²SCAN and rev-vdW-DF2 values are VASP's, shifted by our DFT code's difference from it on single points in r²SCAN. The HSE06 value comes from the same code and supercells as its levels, with no dispersion forces. The rev-vdW-DF2 value comes from single points in VASP on r²SCAN's structures and spins, at each charge within 0.5 eV of the lowest in r²SCAN. HSE06's and rev-vdW-DF2's formation energies haven't been checked against measurements. HSE06's value rests on elemental Ti, and a hybrid is poorly suited to a metal with partly filled d bands.", "r²SCAN": {"program": "VASP, shifted towards our DFT code", "charge": -2, "energy_eV": 4.75}, "HSE06": {"program": "our DFT code", "charge": -2, "energy_eV": 4.9, "by_charge_with_fermi_level_at_valence_band_top_eV": {"+2": 4.12, "−2": 8.32}}, "rev-vdW-DF2": {"program": "VASP, shifted towards our DFT code", "charge": -2, "energy_eV": 4.21}, "agreement": {"on_the_sign": "they agree", "spread_eV": 0.69, "spread_as_percent_of_the_mean_size": 15}}, "explaining_quantities": {"about": "These are for the first supercell, and the charges that came out stable, except those whose energy is only an estimate. Each functional relaxes from the last one's structure, and stops once it's predicted to gain under 8 meV more (16 in r²SCAN, after its first step), so distances may be a few hundredths of an Å off its own minimum, or still the last one's. One k-point can split bonds that should be equal, by as much as 6% for a soft centre in a narrow gap, and so a splitting of that size doesn't show a real distortion. A guest's move off its site may be false too. Orbitals are Kohn–Sham ones at the supercell's one k-point, which misses the band edges, and count from that functional's own valence-band top with no correction for the cell's charge, so they aren't transition levels. The nearest atoms needn't all be bonded.", "host_band_edges_on_r²SCAN's_structure_with_the_mean_potentials_aligned": {"r²SCAN": {"valence_band_top_eV": 0.0, "conduction_band_bottom_eV": 2.19}, "HSE06": {"valence_band_top_eV": -0.63, "conduction_band_bottom_eV": 2.75}}, "r²SCAN": {"moments_and_shares": "within VASP's atomic spheres", "nearest_atoms_of_the_replaced_atom_Å": {"O": [1.95, 1.95, 1.95, 1.95, 1.98, 1.98]}, "by_charge": {"+2": {"nearest_atoms_Å": {"O": [1.59, 1.61, 1.62, 1.78, 2.52, 2.55]}, "guest_off_its_site_Å": 0.85, "largest_move_of_a_host_atom_Å": 1.76, "the_cell's_moment_μB": 0, "highest_filled_orbital": {"eV": -0.15, "percent_on_the_guest": 0}, "lowest_empty_orbital": {"eV": 2.44, "percent_on_the_guest": 0}}, "-2": {"nearest_atoms_Å": {"O": [1.55, 1.58, 1.58, 2.44, 2.82, 2.82]}, "guest_off_its_site_Å": 1.07, "largest_move_of_a_host_atom_Å": 0.18, "the_cell's_moment_μB": 0, "highest_filled_orbital": {"eV": -0.16, "percent_on_the_guest": 0}, "lowest_empty_orbital": {"eV": 2.4, "percent_on_the_guest": 0}}}}, "HSE06": {"moments_and_shares": "Hirshfeld's and Voronoi's, in our DFT code", "nearest_atoms_of_the_replaced_atom_Å": {"O": [1.94, 1.94, 1.94, 1.94, 1.99, 1.99]}, "by_charge": {"+2": {"nearest_atoms_Å": {"O": [1.61, 1.63, 1.78, 2.51, 2.56]}, "guest_off_its_site_Å": 0.85, "largest_move_of_a_host_atom_Å": 1.8, "the_cell's_moment_μB": 0, "highest_filled_orbital": {"eV": -0.13, "percent_on_the_guest": 1}, "lowest_empty_orbital": {"eV": 3.72, "percent_on_the_guest": 0}}, "-2": {"nearest_atoms_Å": {"O": [1.56, 1.58, 1.58, 2.43, 2.85, 2.86]}, "guest_off_its_site_Å": 1.09, "largest_move_of_a_host_atom_Å": 0.21, "the_cell's_moment_μB": 0, "highest_filled_orbital": {"eV": -0.19, "percent_on_the_guest": 0}, "lowest_empty_orbital": {"eV": 3.59, "percent_on_the_guest": 0}}}}, "DD-RSH-CAM": {"moments_and_shares": "Hirshfeld's and Voronoi's, in our DFT code", "nearest_atoms_of_the_replaced_atom_Å": {"O": [1.94, 1.94, 1.94, 1.94, 1.99, 1.99]}, "by_charge": {"+2": {"nearest_atoms_Å": {"O": [1.62, 1.63, 1.79, 2.52, 2.57]}, "guest_off_its_site_Å": 0.86, "largest_move_of_a_host_atom_Å": 1.82, "the_cell's_moment_μB": 0, "highest_filled_orbital": {"eV": -0.15, "percent_on_the_guest": 1}, "lowest_empty_orbital": {"eV": 4.41, "percent_on_the_guest": 0}}, "+1": {"nearest_atoms_Å": {"O": [1.62, 1.62, 1.62, 1.69, 2.48, 2.67]}, "guest_off_its_site_Å": 0.85, "largest_move_of_a_host_atom_Å": 1.67, "the_cell's_moment_μB": 1, "moment_on_the_guest_μB": 0.01, "highest_filled_orbital": {"eV": -0.18, "percent_on_the_guest": 0}, "lowest_empty_orbital": {"eV": 4.07, "percent_on_the_guest": 1}}, "-2": {"nearest_atoms_Å": {"O": [1.56, 1.58, 1.58, 2.42, 2.87, 2.88]}, "guest_off_its_site_Å": 1.11, "largest_move_of_a_host_atom_Å": 0.23, "the_cell's_moment_μB": 0, "highest_filled_orbital": {"eV": -0.2, "percent_on_the_guest": 0}, "lowest_empty_orbital": {"percent_on_the_guest": 0}}}}}, "structure": {"host": {"relaxed_in": "r²SCAN", "relaxed_by": "our DFT code", "cell": {"a": 4.596, "c": 2.953}, "sites": [["Ti", "2a", 0, 0, 0], ["O", "4f", 0.3046, 0.3046, 0]], "starting_structure": "a measured one from the Crystallography Open Database"}, "defect_in_r²SCAN": {"supercell_vectors_Å": [[9.193, 0.0, -2.953], [0.0, 4.596, -8.859], [4.596, 9.193, 0.0]], "the_16_nearest_atoms_from_the_guest_by_charge_Å": {"+2": [["O", 1.48, 0.59, -0.03], ["O", -0.72, 0.1, -1.43], ["O", -0.73, 0.15, 1.44], ["O", 0.23, -1.76, 0.1], ["O", 0.83, -1.94, 1.39], ["O", -1.15, -2.28, 0.08], ["O", -1.27, 2.36, -0.01], ["Ti", -2.17, 1.44, -1.43], ["Ti", -0.03, -0.76, 2.92], ["Ti", -2.2, 1.46, 1.51], ["O", -3.08, 0.56, 0.01], ["Ti", -0.08, -0.66, -3.07], ["Ti", 2.43, 1.42, 1.41], ["Ti", 2.41, 1.41, -1.51], ["O", 1.5, 0.52, -2.95], ["O", 1.53, 0.52, 2.94]], "-2": [["O", -0.41, -1.5, 0.0], ["O", 0.08, 0.72, -1.4], ["O", 0.08, 0.71, 1.4], ["O", -2.12, 1.21, 0.0], ["O", 2.02, -1.12, -1.62], ["O", 2.52, 1.28, 0.0], ["O", 2.02, -1.12, 1.63], ["Ti", -1.25, 2.18, 1.49], ["Ti", -1.28, 2.18, -1.5], ["Ti", 1.07, -0.14, -2.78], ["Ti", 1.08, -0.15, 2.79], ["O", -0.35, 3.06, 0.0], ["Ti", -1.21, -2.48, 1.46], ["Ti", -1.26, -2.46, -1.49], ["O", -2.64, -1.06, -1.49], ["O", -2.65, -1.06, 1.49]]}}}, "notes": {"on all the methods": ["Charges from +2 to −2 were calculated, in a supercell of 78 atoms whose images lie 9.7 Å apart. There, at one mean-value k-point, away from Γ, VASP relaxed 64 defect structures with PBEsol, and then, with r²SCAN, the best at each charge that the defect held. A relaxation stops, often at its first step in the second functional, once it is predicted to gain under 4 meV more in the first or 8 meV in the second (16 after its first step), and that gain is counted. One that runs out of steps may have up to 50 meV left. The size correction (after Kumagai and Oba) uses a static permittivity of over 200. Of the structures in PBEsol, 36 began from random distortions, at charges of +2, +1 and −2, and 20 of these came to no usable end. Where PBEsol left other forms near the best there, the lowest few were relaxed in r²SCAN too. Last, two in PBEsol began from the best structure of a nearby charge. That stage found no clearly lower state that is counted. Since the first supercell's size can decide between close structures, one more of them, at a charge of −2, was relaxed in r²SCAN in a larger one too. No clearly lower state came of that.", "This Be has no valence electron left to give once the defect's charge is −2, so at +2 the further holes are on the host's atoms.", "Only the nearest neighbours are listed, so longer bonds may be left out.", "Every value leaves out spin–orbit coupling, which in r²SCAN hardly changes the host's gap.", "The host was relaxed with its symmetry kept. On a coarser k-mesh that both codes took, VASP's gap with the supercell's PAW files differs from our DFT code's in HSE06 by −0.077 eV (−2.3%), and in DD-RSH-CAM by −0.083 eV (−2.1%). The conduction-band bottom is set by our DFT code's gap, so depths below it from VASP's cells would change by as much against VASP's own.", "DD-RSH-CAM's share of exact exchange comes from the electronic permittivity in r²SCAN, and wasn't made self-consistent. Fitted to the screening in the random-phase approximation on r²SCAN's bands, its inverse range is 1.44 Å⁻¹.", "The search can still miss a lower structure. In 91 settled defects of a random sample, twelve further random starting structures at each charge that they held lowered the least energy at some Fermi level by over 0.1 eV in 11, in r²SCAN's first supercell. The median of those falls was 0.4 eV (17% of the gap), and the largest 1.9 eV. Counting unstable charges too, 27 of 424 states fell by over 0.1 eV. This record's values include no such further random structures.", "To scale any error here, 0.1 eV is 3% of this crystal's gap in HSE06. The tests and other runs of ours that the methods' notes cite mostly used earlier builds of the programs."], "on r²SCAN": ["Aligned by the mean electrostatic potential, HSE06's valence-band top lies 0.63 eV below r²SCAN's, and its conduction-band bottom 0.56 eV above r²SCAN's, whose gap is 2.19 eV with the supercell's settings. Unless it is said below, a deep level stays put while those edges move, so its depth changes by that edge's shift.", "With r²SCAN, VASP also relaxed the states that are stable or nearly so in a larger supercell, of 192 atoms whose images lie 13.0 Å apart, and corrected them likewise. That changed their energies by +0.09 eV at +2, +0.01 eV at +1, −0.03 eV at 0 and +0.06 eV at −2. The results include those changes, while the structures and the relaxation that follows a capture are the first cell's. Any other charge takes the change of the nearest one that was repeated. Counting from the valence-band top, the first cell alone gave (+2/−2) at 0.85 eV.", "The level (+2/−2) takes more than one electron at once (negative U), and there the charge +1 lies 0.16 eV higher, 0 lies 0.76 eV higher and −1 lies 0.80 eV higher with its hole self-trapped (and its self-interaction taken out).", "At a charge of −2, it has 3 O at 1.57 Å, where Ti had 6 O at 1.95 to 1.98 Å (of which 3 O are now 2.82 Å away), and lies 1.1 Å off the site. At a charge of +2, it has 4 O at 1.59 to 1.78 Å, where Ti had 6 O at 1.95 to 1.98 Å (of which 2 O are now 2.52 to 2.55 Å away), and lies 0.9 Å off the site, and one O atom has moved 1.8 Å off its site, and two O have formed a bond of 1.43 Å.", "At a charge of 0 it or the atoms near it can rearrange, but the best such structure that was found misses being stable by 0.76 eV where it comes nearest: it has 4 O at 1.64 to 1.78 Å, where Ti had 6 O at 1.95 to 1.98 Å (of which 2 O are now 2.26 to 2.59 Å away), and lies 0.6 Å off the site, and one O atom has moved 1.0 Å off its site, and two O have formed a bond of 1.49 Å.", "At a charge of +2 the defect can capture an electron from the conduction-band bottom, which frees 2.37 eV. Its luminescence isn't settled, since with the atoms held the charge of +1 didn't stay on the defect, so these numbers are only for information. The atoms then move, by 3.6 amu^½ Å in mass-weighted distance, and give 2.14 eV to phonons, so the emission peaks at 0.24 eV. Of that relaxation, 0.15 eV is the correction for the cell's size, mostly for the ions' polarisation beyond it. The motion and its forces are only those within the cell. By the forces that set off that motion, the phonons' mean energy is 11 meV, and so the Huang–Rhys factor is 194. That makes the band 0.36 eV wide at half its height in the cold, and 0.79 eV at 300 K. The two states' parabolas cross 0.01 eV up, which is the classical barrier to capture without light. Any error in HSE06's gap passes into these energies. This capture is at the level (+2/+1), 1.00 eV above the valence-band top and 2.37 eV below the conduction-band bottom. That isn't among the levels above, since the state at a charge of +1 misses being stable by 0.16 eV where it comes nearest. In that state, with one unpaired electron and 85% of the atoms' spin on two O, it has 4 O at 1.61 to 1.69 Å, where Ti had 6 O at 1.95 to 1.98 Å (of which 2 O are now 2.46 to 2.68 Å away), and lies 0.8 Å off the site, and one O atom has moved 1.6 Å towards the defect's site, and two O have formed a bond of 1.32 Å.", "With the Fermi level at the valence-band top, the formation energy is 5.17 eV at a charge of −1. By these runs that charge is never stable.", "O₂ is taken as no richer than at 1000 K and 1 bar, and all else is at 0 K. With the Fermi level less than 0.77 eV below the conduction-band bottom its energy is below zero, so it would form until it had pushed the Fermi level back.", "In such a compound of Ti, HSE06's gap may be too wide as well as too narrow, and the levels' depths err with it. The edges' error also passes into the formation energies of charged states, and of those with a shallow or localised carrier.", "The search didn't go past a charge of +2, at which two O are bonded to each other. Such a state can often take a further hole, so a higher charge may be stable.", "At a charge of +2, some of the holes are in a bond between the host's own O atoms. In r²SCAN the lowest such bond that we found in the perfect crystal, calculated likewise, has its own level (+2/0) 0.12 eV above the valence-band top. To move two of the defect's holes into one far away would cost 2.20 eV at +2. The perfect crystal wasn't tried with several such bonds, which may attract each other, so a level at which a second one forms may still be the host's.", "The chemical potentials rest on energies at 0 K in r²SCAN, by our DFT code, of the elements, the host and any competing phases, each relaxed within its symmetry and searched for lower magnetic states in small cells. Those phases were picked from lists of known and predicted crystals by earlier calculations and learned potentials' estimates, so one may have been missed. Unmeasured cells that seem to be only the host with a little of the guest weren't counted.", "Between the charges +2 and −2 this Be's Bader charge changes by only 0.01 e, so the carriers that make that difference probably lie mostly on the host's atoms."], "on HSE06": ["Our DFT code then relaxed the perfect cell and five of the defect's structures in HSE06, on the same lattice. The perfect cell's atoms moved by up to 0.02 Å, which gained 0.06 eV, and the defect's structures were given the same moves beforehand. The valence-band top and the gap of 3.42 eV are HSE06's by our DFT code for the crystal's own cell, whose atoms were relaxed likewise, but on a k-mesh and with its symmetry kept. That widened the gap by 0.04 eV.", "At each structure's end our DFT code searched for a lower electronic state, with the net spin free. The atoms were held in that search, so it can miss a state that is lower only once they have moved. For the states that count it found none more than 0.03 eV lower.", "With r²SCAN, VASP also relaxed the states that are stable or nearly so in a larger supercell, of 192 atoms whose images lie 13.0 Å apart, and corrected them likewise. That changed their energies by +0.09 eV at +2, +0.01 eV at +1, −0.03 eV at 0 and +0.06 eV at −2. HSE06 wasn't run in that cell, and its energies at those charges are given the same changes. Any other charge takes the change of the nearest one that was repeated.", "As the Fermi level rises through the gap, the defect's charge goes from +2 to −2. (+2/−2) lies 1.05 eV above the valence-band top and 2.37 eV below the conduction-band bottom. It takes more than one electron at once (negative U), and there the charge +1 lies 0.07 eV higher, 0 lies 0.83 eV higher and −1 lies 0.86 eV higher.", "Counting from the valence-band top, the study from r²SCAN's energies, in HSE06's gap of 3.38 eV on r²SCAN's structure, has (+2/−2) at 0.85 eV.", "At a charge of −2, it has 3 O at 1.57 Å, where Ti had 6 O at 1.94 to 1.99 Å (of which 3 O are now 2.85 to 2.89 Å away), and lies 1.1 Å off the site. At a charge of +2, it has 4 O at 1.60 to 1.78 Å, where Ti had 6 O at 1.94 to 1.99 Å (of which 2 O are now 2.51 to 2.56 Å away), and lies 0.9 Å off the site, and one O atom has moved 1.8 Å off its site, and two O have formed a bond of 1.40 Å.", "The defect's own relaxation in HSE06 gained 0.15 eV at +2, 0.12 eV at +1, 0.14 eV at 0, 0.11 eV at −1 and 0.07 eV at −2.", "The following capture's numbers are only for information, and aren't settled, since one of its two states isn't counted as stable. At a charge of +2 the defect can capture an electron from the conduction-band bottom, which frees 2.30 eV. Its luminescence isn't settled, since with the atoms held the charge of +1 didn't stay on the defect, so these numbers are only for information. The atoms then move, by 4.2 amu^½ Å in mass-weighted distance, and give 2.48 eV to phonons, which is more than that, so it gives off no light. Of that relaxation, 0.12 eV is the correction for the cell's size, mostly for the ions' polarisation beyond it. The motion and its forces are only those within the cell. By the forces that set off that motion, the phonons' mean energy is 9 meV, and so the Huang–Rhys factor is 265. The two states' parabolas cross 0.00 eV up, which is the classical barrier to capture without light. Any error in HSE06's gap passes into these energies. This capture is at the level (+2/+1), 1.12 eV above the valence-band top and 2.30 eV below the conduction-band bottom. That isn't among the levels above, since the state at a charge of +1 misses being stable by 0.07 eV where it comes nearest. In that state, with one unpaired electron and 89% of the atoms' spin on two O, it has 4 O at 1.62 to 1.69 Å, where Ti had 6 O at 1.94 to 1.99 Å (of which 2 O are now 2.47 to 2.73 Å away), and lies 0.8 Å off the site, and one O atom has moved 1.6 Å towards the defect's site, and two O have formed a bond of 1.29 Å.", "In such a compound of Ti, HSE06's gap may be too wide as well as too narrow, and the levels' depths err with it.", "At a charge of +2, some of the holes are in a bond between the host's own O atoms. In HSE06 the lowest such bond that we found in the perfect crystal, calculated likewise, has its own level (+2/0) 0.47 eV above the valence-band top. To move two of the defect's holes into one far away would cost 1.99 eV at +2. The perfect crystal wasn't tried with several such bonds, which may attract each other, so a level at which a second one forms may still be the host's."], "on DD-RSH-CAM": ["Our DFT code then relaxed the perfect cell and five of the defect's structures in DD-RSH-CAM, on the same lattice. The perfect cell's atoms moved by up to 0.02 Å, which gained 0.12 eV, and the defect's structures were given the same moves beforehand. The valence-band top and the gap of 4.12 eV are DD-RSH-CAM's by our DFT code for the crystal's own cell, whose atoms were relaxed likewise, but on a k-mesh and with its symmetry kept. That widened the gap by 0.07 eV. DD-RSH-CAM's share of exact exchange falls from 100% at short range to 14% at long range, which is the inverse of the crystal's electronic permittivity, and is half way between at 0.3 Å. Where a band edge is made of d levels whose shell isn't full, DD-RSH-CAM's gap can be far too wide: by 1 to 3 eV in the monoxides from MnO to NiO (Liu et al., 2020, J. Phys.: Condens. Matter 32, 015502). In our tests it is 0.7 eV too wide in TiO₂, whose shell is empty, and in LiCoO₂, whose cobalt has no moment, it is 6.5 eV where HSE06 gives 4.2.", "At each structure's end our DFT code searched for a lower electronic state, with the net spin free. The atoms were held in that search, so it can miss a state that is lower only once they have moved. For the states that count it found none more than 0.03 eV lower.", "With r²SCAN, VASP also relaxed the states that are stable or nearly so in a larger supercell, of 192 atoms whose images lie 13.0 Å apart, and corrected them likewise. That changed their energies by +0.09 eV at +2, +0.01 eV at +1, −0.03 eV at 0 and +0.06 eV at −2. DD-RSH-CAM wasn't run in that cell, and its energies at those charges are given the same changes. Any other charge takes the change of the nearest one that was repeated.", "As the Fermi level rises through the gap, the defect's charge goes from +2 to +1, then −2. (+2/+1) lies 1.36 eV above the valence-band top and 2.76 eV below the conduction-band bottom. (+1/−2) lies 1.42 eV above the valence-band top and 2.69 eV below the conduction-band bottom. It takes more than one electron at once (negative U), and there the charge 0 lies 0.96 eV higher and −1 lies 0.65 eV higher.", "Counting from the valence-band top, the study from r²SCAN's energies, in HSE06's gap of 3.4 eV, has (+2/−2) at 0.85 eV. That puts (+2/−2) 2.53 eV below HSE06's conduction-band bottom.", "At a charge of −2, it has 3 O at 1.57 Å, where Ti had 6 O at 1.94 to 2.00 Å (of which 3 O are now 2.87 to 2.93 Å away), and lies 1.1 Å off the site. At a charge of +1, with one unpaired electron and 92% of the atoms' spin on two O, it has 4 O at 1.62 to 1.69 Å, where Ti had 6 O at 1.94 to 2.00 Å (of which 2 O are now 2.48 to 2.77 Å away), and lies 0.8 Å off the site, and one O atom has moved 1.7 Å off its site, and two O have formed a bond of 1.29 Å. At a charge of +2, it has 4 O at 1.60 to 1.79 Å, where Ti had 6 O at 1.94 to 2.00 Å (of which 2 O are now 2.52 to 2.57 Å away), and lies 0.9 Å off the site, and one O atom has moved 1.8 Å off its site, and two O have formed a bond of 1.39 Å.", "The defect's own relaxation in DD-RSH-CAM gained 0.20 eV at +2, 0.15 eV at +1, 0.23 eV at 0, 0.20 eV at −1 and 0.11 eV at −2.", "At a charge of +2 the defect can capture an electron from the conduction-band bottom, which frees 2.76 eV. Its luminescence isn't settled, since with the atoms held the charge of +1 didn't stay on the defect, so these numbers are only for information. The atoms then move, by 4.1 amu^½ Å in mass-weighted distance, and give 2.78 eV to phonons, which is more than that, so it gives off no light. Of that relaxation, 0.13 eV is the correction for the cell's size, mostly for the ions' polarisation beyond it. The motion and its forces are only those within the cell. By the forces that set off that motion, the phonons' mean energy is 12 meV, and so the Huang–Rhys factor is 234. The two states' parabolas cross 0.00 eV up, which is the classical barrier to capture without light. Any error in DD-RSH-CAM's gap passes into these energies.", "The search didn't go past a charge of +2, at which two O are bonded to each other. Such a state can often take a further hole, so a higher charge may be stable.", "The search can miss holes that are trapped on separate anions, and the hybrid was given a further start for them only where its notes say so, on one choice of atoms. So a state with several holes may lie lower than any here, by some tenths of an eV or more, which would move or add levels on the valence band's side.", "At a charge of +2, some of the holes are in a bond between the host's own O atoms. In DD-RSH-CAM the lowest such bond that we found in the perfect crystal, calculated likewise, has its own level (+2/0) 0.80 eV above the valence-band top. To move two of the defect's holes into one far away would cost 2.14 eV at +2. The perfect crystal wasn't tried with several such bonds, which may attract each other, so a level at which a second one forms may still be the host's."]}, "run_times": ["HSE06 single point, with a search for lower states, in our DFT code (78 atoms): 280 s on 8 vCPUs (AMD EPYC).", "HSE06 relaxation, with a search for lower states, in our DFT code (78 atoms): 139 s on 8 vCPUs (AMD EPYC).", "HSE06 band edges of the host in our DFT code (6 atoms): 11 s on 16 vCPUs (AMD EPYC).", "HSE06 relaxation of the host's own cell in our DFT code (6 atoms): 34 s on 8 vCPUs (Intel Xeon).", "HSE06 band edges of the host in our DFT code (6 atoms): 11 s on 8 vCPUs (AMD EPYC).", "HSE06 relaxation, with a search for lower states, in our DFT code, 5 runs (78 atoms): 17 to 25 s each on one H200.", "DD-RSH-CAM single point, with a search for lower states, in our DFT code (78 atoms): 417 s on 8 vCPUs (AMD EPYC).", "DD-RSH-CAM relaxation, with a search for lower states, in our DFT code (78 atoms): 310 s on 8 vCPUs (AMD EPYC).", "DD-RSH-CAM band edges of the host in our DFT code (6 atoms): 13 s on 16 vCPUs (AMD EPYC).", "DD-RSH-CAM relaxation of the host's own cell in our DFT code (6 atoms): 21 s on 8 vCPUs (AMD EPYC).", "DD-RSH-CAM band edges of the host in our DFT code (6 atoms): 43 s on 8 vCPUs (Intel Xeon).", "DD-RSH-CAM relaxation, with a search for lower states, in our DFT code, 5 runs (78 atoms): 26 to 48 s each on one H200.", "HSE06 single point, with a search for lower states, in our DFT code (78 atoms): 18 s on one H200.", "DD-RSH-CAM single point, with a search for lower states, in our DFT code (78 atoms): 41 s on one H200.", "HSE06 single point of a reference in our DFT code, 2 runs (2 atoms): 10 to 37 s each on 8 vCPUs (AMD EPYC).", "r²SCAN single point, with a search for lower states, in our DFT code, 3 runs (78 atoms): 37 to 79 s each on 8 vCPUs (AMD EPYC, Intel Xeon).", "r²SCAN single point of a reference in our DFT code, 2 runs (2 atoms): 3 to 6 s each on 8 vCPUs (AMD EPYC)."]}